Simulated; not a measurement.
{"formula": "C4H3BF2LiNO4", "space_group": "Pnma", "property": "refractive index and optical absorption", "method": {"name": "r²SCAN+rVV10 by independent particles, moved to HSE06's gap, without excitons, local fields, phonons or spin–orbit coupling", "program": "dft", "known_error": "In our tests on 54 crystals with direct gaps over 1.2 eV, it missed the refractive index measured below the gap by 3% on average, while Abbe numbers were about a quarter too high, and absorption near the edge was often only half the measured."}, "notes": ["Local fields would lower the index and the absorption most for light polarised perpendicular to its chains.", "Coordinates of k are in the reciprocal axes of the conventional cell.", "The remaining notes are on the crystal's structure and ground state.", "The gap in r²SCAN+rVV10 is typically 20 to 30% too narrow, by our tests."], "caution": "Some of these results are doubtful; see the notes after them.", "structure": {"cell": {"a": 7.944, "b": 6.077, "c": 14.473}, "sites": [["Li", "4c", 0.0383, 0.25, 0.0291], ["B", "4c", 0.0824, 0.25, 0.6923], ["C", "4c", 0.1027, 0.25, 0.4158], ["C", "4c", 0.4224, 0.25, 0.0755], ["C", "8d", 0.0653, 0.1246, 0.8413], ["O", "8d", 0.0558, 0.0181, 0.9124], ["O", "8d", 0.0759, 0.0541, 0.7573], ["N", "4c", 0.2785, 0.25, 0.0664], ["H", "4c", 0.1378, 0.25, 0.3429], ["H", "8d", 0.1538, 0.1037, 0.4491], ["F", "4c", 0.2298, 0.25, 0.6436], ["F", "4c", 0.4426, 0.25, 0.8635]], "relaxed_in": "r²SCAN+rVV10", "starting_structure": "a measured one from the Crystallography Open Database"}, "values": {"refractive_index_at_long_wavelengths": 1.51, "electronic_permittivity": 2.29, "refractive_index_at_589_nm": 1.53, "refractive_index_at_589_nm_by_polarisation": {"along a": 1.53, "along b": 1.46, "along c": 1.59}, "birefringence_at_long_wavelengths": 0.119, "birefringence_at_589_nm": 0.128, "abbe_number": 59, "onset_of_direct_absorption_at_1_per_μm_eV": 6.53, "onset_above_band_gap_eV": 0.84, "onset_of_direct_absorption_at_10_per_μm_eV": 6.72, "direct_absorption_at_589_nm_per_μm": 0, "efficiency_of_an_ideal_solar_cell_0.5_μm_thick_by_direct_absorption_percent": 0.0}, "ground_state": {"method": "r²SCAN+rVV10", "program": "dft", "energy_above_hull_meV_per_atom": 183, "magnetic_order": "none"}, "notes_on_the_results": {"notes": ["Every transition is moved up by 1.38 eV, which makes the least direct gap 5.77 eV, as in HSE06. The band gap in HSE06 is 5.69 eV, and without phonons nothing is absorbed between the two.", "The transition across r²SCAN+rVV10's least direct gap, at a point near k = (0.42, 0.46, 0.02), is forbidden or nearly so: its Kane energy 2|p|²/m is under 0.01 eV. The first transition at that point whose mean Kane energy is 1 eV or more lies 1.33 eV higher.", "Direct absorption that is under 1 per μm, but can still matter in a thick piece, begins at the least direct gap of 5.77 eV.", "Some polarisation reaches 1 per μm at 5.83 eV, but from 5.91 to 6.48 eV none does, and only at 6.65 eV do they all. By axis, it is first reached at 5.83 eV along a, 6.48 eV along b and 6.59 eV along c. In between, the strongest absorption falls back to 0.00 per μm, at 6.31 eV.", "Up to 13 eV, the mean ε₂, smoothed by 0.1 eV, has peaks of 2.3 at 7.2 eV, 0.58 at 8.2 eV, 5.5 at 9.7 eV and 2.3 at 10.8 eV.", "A weaker band lies below the main absorption, and the onset at 1 per μm may be either's.", "The onsets share the error of HSE06's gap. In our tests on crystals other than halides to which it gave 4 to 6 eV, HSE06 missed 14 measured band gaps by 0.4 eV on average, nearly always too narrow, and 28 edges of absorption by as much, either way.", "The remaining notes are on the crystal's structure and ground state.", "Its volume ends 5% smaller than in the measured structure from which it began. The calculation leaves out thermal and zero-point expansion."]}, "run_times": {"this_property": ["HSE06 single point with band energies (64 atoms, 8 k-points, bands at 6 k-points): 47 s on 16 vCPUs (AMD EPYC).", "r²SCAN+rVV10 single point with independent-particle optics (64 atoms, 24 k-points, 12-point k-mesh for the optics, 299 bands, k·p interpolation between the k-points): 42 s on 16 vCPUs (AMD EPYC).", "r²SCAN+rVV10 single point with independent-particle optics (64 atoms, 24 k-points, 1 k-point for the optics, 100 empty bands): 30 s on 16 vCPUs (AMD EPYC).", "Together these used 32 vCPU-minutes."]}}